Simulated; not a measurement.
{"formula": "Sb2OS2", "space_group": "Cmc2_1", "property": "effective masses", "method": {"name": "r²SCAN+rVV10 without spin–orbit coupling or phonons, as the bare bands' conductivity masses, averaged over each edge's carriers at 300 K", "program": "The DFT code and BoltzTraP2 26.3.1", "known_error": "In our tests against HSE06 with spin–orbit coupling, r²SCAN's mean masses were 8% off for the electrons of 12 semiconductors and 13% off for the holes of nine, which were mostly too light."}, "notes": ["The layers lie in the ac plane.", "A carrier's mass is the harmonic mean over directions.", "The distance to the next band is the least at one k-point, among the states within 0.1 eV of the edge.", "Spin–orbit coupling on its heavy atoms can change the masses markedly.", "Coordinates of k are in the reciprocal axes of the conventional cell.", "The remaining notes are on the crystal's structure and ground state.", "Without spin–orbit coupling, a narrow gap in r²SCAN+rVV10 of a compound of Sb, Te, Hg or Tl can be too wide as well as too narrow."], "caution": "The crystal's structure or ground state is in some doubt; see the notes after the results.", "structure": {"cell": {"a": 3.825, "b": 15.995, "c": 6.991}, "sites": [["Sb", "4a", 0, 0.0709, 0], ["Sb", "4a", 0, 0.3425, 0.1204], ["O", "4a", 0, 0.1052, 0.7084], ["S", "4a", 0, 0.3073, 0.4821], ["S", "4a", 0, 0.4695, 0.8745]], "relaxed_in": "r²SCAN+rVV10", "starting_structure": "a calculated one from the Alexandria database"}, "values": {"electron_mass_mₑ": 0.28, "electron_masses_by_direction_mₑ": {"along b": 0.17, "along a": 0.29, "along c": 0.89}, "electron_mass_within_layers_mₑ": 0.43, "electron_density_of_states_mass_mₑ": 0.33, "effective_density_of_conduction_states_at_300_K_per_cm3": 4.8e+18, "conduction_bottom_at": "zone-boundary point k = (0, 1, 0)", "distance_to_the_next_conduction_band_eV": 0.74, "hole_mass_mₑ": 0.44, "hole_masses_by_direction_mₑ": {"along b": 0.28, "along a": 0.49, "along c": 0.86}, "hole_mass_within_layers_mₑ": 0.62, "hole_density_of_states_mass_mₑ": 0.6, "effective_density_of_valence_states_at_300_K_per_cm3": 1.2e+19, "valence_top_at": "zone-boundary point k = (0, 1, 0)", "distance_to_the_next_valence_band_eV": 0.51}, "ground_state": {"method": "r²SCAN+rVV10", "program": "dft", "energy_above_hull_meV_per_atom": 102, "magnetic_order": "none"}, "notes_on_the_results": {"notes": ["The remaining notes are on the crystal's structure and ground state.", "The crystal lies 102 meV per atom above another structure of this formula, a measured one (COD 9009342) in space group P-1."]}, "run_times": {"this_property": ["r²SCAN+rVV10 single point with band energies, 6 runs (10 atoms, 144 k-points): from 12 s (bands at 64 k-points) to 24 s (bands at 212 k-points) on 16 vCPUs (Intel Xeon), summing to 99 s.", "BoltzTraP2, band interpolation and Boltzmann transport (10 atoms, 3 bands, 607 irreducible k-points): 19 s on 4 vCPUs (AMD EPYC).", "Together these used 28 vCPU-minutes."]}}